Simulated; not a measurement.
{"formula": "RbCoOs2O8", "space_group": "C2/m", "property": "plasma frequency and Fermi velocity", "method": {"name": "r²SCAN+U (U = 2.3 eV on Co)", "program": "The DFT code and BoltzTraP2 26.3.1", "known_error": "In our tests on 28 metals, its plasma frequencies missed the measured ones by 13% in the median and were mostly too high, most of all in the magnets Fe and FeSn, at 1.7 and 2.6 times the measured."}, "notes": ["BoltzTraP2 interpolated the bands from 1074 irreducible k-points. The sums over the Fermi surface are at 300 K, without spin–orbit coupling. The plasma frequency is Drude's, unscreened. All electrons are taken to have one mean free path λ, which isn't calculated. Correlations that make electrons heavier are left out.", "These figures depend on the U, and this method can leave a real Mott insulator metallic.", "These are the figures of the magnetic order that is given, and can change much with that order.", "The remaining notes are on the crystal's structure and ground state.", "The magnetic orders were compared without spin–orbit coupling, which is strong on Os, and can change which is lowest.", "r²SCAN+U can choose the wrong magnetic order, or give one to a crystal that really has none."], "caution": "Some of these results are doubtful; see the notes after them.", "structure": {"cell": {"a": 8.315, "b": 5.865, "c": 8.195, "beta": 96.24}, "sites": [["Rb", "2a", 0, 0, 0], ["Co", "2c", 0, 0, 0.5], ["Os", "4i", 0.3904, 0, 0.7028], ["O", "4i", 0.2433, 0, 0.5303], ["O", "4i", 0.3251, 0, 0.898], ["O", "8j", -0.0008, 0.2439, 0.3159]], "relaxed_in": "r²SCAN+U (U = 2.3 eV on Co)", "starting_structure": "a calculated one from the Alexandria database"}, "values": {"plasma_frequency_eV": 0.86, "rms_fermi_velocity_1e5_m_per_s": 1.12, "resistivity_times_mean_free_path_1e-16_ohm_m2": 82.0, "lowest_plasma_frequency_eV": 0.04, "highest_plasma_frequency_eV": 1.08, "resistivity_times_mean_free_path_along_best_axis_1e-16_ohm_m2": 53.0, "resistivity_times_mean_free_path_along_worst_axis_1e-16_ohm_m2": null}, "ground_state": {"method": "r²SCAN+U", "program": "dft", "energy_above_hull_meV_per_atom": 116, "magnetic_order": "antiferromagnetic"}, "notes_on_the_results": {"notes": ["The plasma frequency is 1.08 eV along b, 1.02 along a and 0.04 normal to the ab plane, with a root mean square of 0.86. On their own k-mesh, these sums have 0.37 states per eV and atom at the Fermi level.", "The resistivity times λ is 53.0 × 10⁻¹⁶ Ω m² along b, 56.6 along a and 36000 normal to the ab plane, with a harmonic mean of 82.0. A product of over 999 isn't given as a value, since it is only rough, and the k-mesh's noise can make it far too low.", "A plasma frequency under 0.2 eV may be mostly the k-mesh's noise.", "The remaining notes are on the crystal's structure and ground state.", "The crystal comes out as a metal with its U, which suits insulators: a U favours moments, and an order of charges or orbitals that would open a gap can be missed."]}, "run_times": {"this_property": ["r²SCAN+U single point with band energies, 8 runs (24 atoms, 240 k-points, spin-polarised): from 62 s (bands at 320 k-points) to 6.0 min (bands at 537 k-points) on 16 vCPUs, summing to 25 min.", "BoltzTraP2, band interpolation and Boltzmann transport, 4 runs (24 atoms, 8 bands): from 3 s (59 irreducible k-points) to 8 s (1,074 irreducible k-points) on 4 vCPUs (AMD EPYC), summing to 18 s.", "Together these used 6.8 vCPU-hours."]}}